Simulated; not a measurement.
{"formula": "HfZrAs2Te2", "space_group": "Imm2", "property": "electric field gradients and quadrupole couplings", "method": {"name": "r²SCAN", "program": "dft", "known_error": "In our tests on 74 crystals, 83 quadrupole couplings of various elements lay typically 10% from the measured ones, and within 25% four times in five, though small ones can be far off."}, "notes": ["The gradients are for atoms at rest. Vzz is the tensor's principal value of largest size. A coupling is the size of eQVzz/h, for the isotope's tabulated quadrupole moment Q (Stone, IAEA, INDC(NDS)-0833, 2021). A site's number counts its element's sites in the structure's order.", "Spin–orbit coupling is left out, which can move the gradients at and beside Hf and Te. In our tests it moved some heavy elements' by next to nothing, and Bi's in Bi₂Se₃ by over half."], "caution": "Some of these results are doubtful; see the notes after them.", "values": {"sites": {"Hf": {"Vzz_1e21_V_per_m2": -12.0, "asymmetry": 0.92, "isotope": "177Hf", "quadrupole_coupling_size_MHz": 978, "highest_NQR_line_MHz": 190}, "Zr": {"Vzz_1e21_V_per_m2": -4.66, "asymmetry": 0.89, "isotope": "91Zr", "quadrupole_coupling_size_MHz": 19.8, "highest_NQR_line_MHz": 5.34}, "As": {"Vzz_1e21_V_per_m2": 21.7, "asymmetry": 0.18, "Vzz_axis": "along b (towards a neighbouring As)", "isotope": "75As", "quadrupole_coupling_size_MHz": 163, "highest_NQR_line_MHz": 82.2}, "Te1": {"Vzz_1e21_V_per_m2": 6.12, "asymmetry": 0.01}, "Te2": {"Vzz_1e21_V_per_m2": 7.76, "asymmetry": 0.24}}}, "structure": {"cell": {"a": 3.763, "b": 5.68, "c": 13.36}, "sites": [["Hf", "2a", 0, 0, 0], ["Zr", "2a", 0, 0, 0.2492], ["As", "4d", 0, 0.2817, 0.6236], ["Te", "2b", 0, 0.5, 0.3306], ["Te", "2b", 0, 0.5, 0.9212]], "relaxed_in": "r²SCAN", "starting_structure": "a calculated one from the Open Quantum Materials Database"}, "ground_state": {"method": "r²SCAN", "program": "dft", "energy_above_hull_meV_per_atom": 18, "magnetic_order": "none"}, "notes_on_the_results": {"notes": ["By Löwdin's projections, As's p orbital along the axis of Vzz holds 0.96 electrons, and the two across it 1.29 each on average. These counts move charge from anions to cations, so they compare only between sites with like neighbours, and to about 0.03 electron. In our tests such counts followed large changes of a gradient, but not always those of about 10%.", "At Hf, Zr, Te1 and Te2, a coarser mesh of k-points may change the gradient by up to a quarter, or by 0.04 × 10²¹ V/m² where it is small.", "Where the asymmetry is near 1, Vzz's sign and axis say little.", "The remaining notes are on the crystal's structure and ground state.", "Spin–orbit coupling takes the ground state's density of states at the Fermi level from 0.12 to 0.08 per eV per atom."]}, "run_times": {"this_property": ["r²SCAN single point with electric field gradients (6 atoms, 3,000 k-points): 30 s on 16 vCPUs (AMD EPYC).", "r²SCAN single point with electric field gradients (6 atoms, 1,296 k-points): 55 s on 4 vCPUs (AMD EPYC).", "r²SCAN single point (6 atoms, 648 k-points): 40 s on 4 vCPUs (AMD EPYC).", "Together these used 14 vCPU-minutes."]}}